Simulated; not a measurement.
{"formula": "Au2SeCl6", "space_group": "C2/c", "property": "electric field gradients and quadrupole couplings", "method": {"name": "r²SCAN+rVV10", "program": "dft", "known_error": "These runs use's own PAW data, which differ from the ground state's."}, "notes": ["The gradients are for atoms at rest. Vzz is the tensor's principal value of largest size. A coupling is the size of eQVzz/h, for the isotope's tabulated quadrupole moment Q (Stone, IAEA, INDC(NDS)-0833, 2021). A site's number counts its element's sites in the structure's order.", "Spin–orbit coupling is left out, which can move the gradients at and beside Au. In our tests it moved some heavy elements' by next to nothing, and Bi's in Bi₂Se₃ by over half.", "The remaining notes are on the crystal's structure and ground state.", "In our tests on compounds of Rh, Ir, Pd, Pt or Au with oxygen or a halogen, the gap in r²SCAN+rVV10 was typically 30 to 50% narrower than HSE06's, which may itself be too wide.", "With spin–orbit coupling a gap in r²SCAN+rVV10 is usually too narrow, so it needn't be nearer the real one than the gap without."], "caution": "The crystal's structure or ground state is in some doubt; see the notes after the results.", "values": {"sites": {"Au": {"Vzz_1e21_V_per_m2": -29.9, "asymmetry": 0.2, "Vzz_axis": "towards a neighbouring Cl", "isotope": "197Au", "quadrupole_coupling_size_MHz": 395, "highest_NQR_line_MHz": 199}, "Se": {"Vzz_1e21_V_per_m2": -8.5, "asymmetry": 0.45}, "Cl1": {"Vzz_1e21_V_per_m2": 35.1, "asymmetry": 0.03, "isotope": "35Cl", "quadrupole_coupling_size_MHz": 69.4, "highest_NQR_line_MHz": 34.7}, "Cl2": {"Vzz_1e21_V_per_m2": 18.2, "asymmetry": 0.67, "isotope": "35Cl", "quadrupole_coupling_size_MHz": 36.0, "highest_NQR_line_MHz": 19.3}, "Cl3": {"Vzz_1e21_V_per_m2": -20.0, "asymmetry": 0.31, "isotope": "35Cl", "quadrupole_coupling_size_MHz": 39.5, "highest_NQR_line_MHz": 20.1}}}, "structure": {"cell": {"a": 12.539, "b": 12.469, "c": 6.035, "beta": 98.03}, "sites": [["Au", "8f", 0.119, 0.0012, 0.3691], ["Se", "4e", 0, 0.4051, 0.25], ["Cl", "8f", 0.1051, 0.2888, 0.1176], ["Cl", "8f", 0.1199, 0.4259, 0.5998], ["Cl", "8f", 0.1274, 0.1411, 0.6243]], "relaxed_in": "r²SCAN+rVV10", "starting_structure": "a calculated one from the Alexandria database"}, "ground_state": {"method": "r²SCAN+rVV10", "program": "dft", "energy_above_hull_meV_per_atom": 71, "magnetic_order": "none"}, "notes_on_the_results": {"notes": ["By Löwdin's projections in the DFT code, Au's d orbitals hold 9.71 electrons, and dxy + dx²−y² − (dxz + dyz)/2 − dz² is +0.24, with z along the axis of Vzz. These counts move charge from anions to cations, so they compare only between sites with like neighbours, and to about 0.03 electron. A positive imbalance makes Vzz more positive, but uneven p orbitals, which aren't counted, often outweigh it.", "The gradient at Au is less sure than the known error says. Those of linear gold(I) were 11 to 38% too small, and those of square-planar gold(III) up to 1.9 mm/s off, most of all where the measured one is near zero.", "The remaining notes are on the crystal's structure and ground state.", "The crystal's relaxation moved far from the starting structure."]}, "run_times": {"this_property": ["r²SCAN+rVV10 single point with electric field gradients (18 atoms, 90 k-points): 56 s on 4 vCPUs (Intel Xeon).", "r²SCAN+rVV10 single point (18 atoms, 90 k-points): 26 s on 16 vCPUs (Intel Xeon).", "Together these used 11 vCPU-minutes."]}}